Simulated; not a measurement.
{"formula": "ZrAg3In", "space_group": "Cmcm", "property": "relaxed structure and formation energy", "method": {"name": "r²SCAN", "program": "dft", "known_error": "On alloys and other crystals with few anions or none in our tests, it missed measured formation enthalpies by 0.05 eV per atom and volumes by 1.5% on average. Its competing phases and elements may have used any of our builds. Put on one zero, their energies agreed within 0.13 meV per atom in nine of ten, but about one magnetic run in fifty ended in another state."}, "notes": ["The hull is built from a list of measured and predicted phases of these elements, in the same method. Most of those were relaxed by a learned potential and then loosely by DFT, which in a few left the potential's cell as it was.", "In our tests the cohesive energies of 22 transition metals missed by 0.4 eV per atom on average, and a compound carries its elements' errors in proportion.", "The states at the Fermi level are averaged over about 0.1 eV.", "A label such as Ag1 counts that element's sites, in the structure's order.", "The formation energy is relative to ω-Zr (lower in r²SCAN than its usual form), fcc Ag and tetragonal In.", "Our list of phases has no other structure of this formula, so none was compared."], "values": {"formation_energy_eV_per_atom": -0.104, "energy_above_hull_meV_per_atom": 70, "cohesive_energy_eV_per_atom": 3.44, "band_gap_eV": 0.0, "states_at_fermi_level_per_eV_per_atom": 0.32, "unenhanced_sommerfeld_coefficient_mJ_per_K2_per_mol_of_atoms": 0.76, "density_g_per_cm3": 9.26, "volume_Å3_per_atom": 18.99, "magnetic_order": "none", "dimensions_of_bonding": 3, "is_polar": false, "nearest_neighbours_Å": {"Ag–Ag": 2.83, "Ag–In": 2.93, "Zr–Ag": 2.93}, "neighbours": {"Zr": "8 Ag (4 at 2.93, 2 at 2.94 and 2 at 2.97 Å) and 4 In at 3.22 Å", "Ag1": "8 Ag (2 at 2.83, 2 at 2.86 and 4 at 3.22 Å), 2 In at 2.93 Å and 2 Zr at 2.94 Å", "Ag2": "4 Zr at 2.93 Å, 4 In (2 at 2.94 and 2 at 2.97 Å) and 4 Ag at 3.22 Å [cuboctahedron]", "Ag3": "8 Ag (2 at 2.83, 2 at 2.84 and 4 at 3.22 Å), 2 In at 2.93 Å and 2 Zr at 2.97 Å", "In": "8 Ag (4 at 2.93, 2 at 2.94 and 2 at 2.97 Å) and 4 Zr at 3.22 Å"}, "lowest_mixture_of_other_formulas": [{"formula": "Ag", "share_of_atoms": 0.6}, {"formula": "ZrIn", "space_group": "P4/mmm", "share_of_atoms": 0.4, "formation_energy_eV_per_atom": -0.434, "structure_is_from": "the Materials Project"}], "energy_above_that_mixture_meV_per_atom": 70}, "structure": {"cell": {"a": 4.529, "b": 18.336, "c": 4.573}, "sites": [["Zr", "4c", 0, 0.1492, 0.25], ["Ag", "4c", 0, 0.5467, 0.25], ["Ag", "4c", 0, 0.7505, 0.25], ["Ag", "4c", 0, 0.9541, 0.25], ["In", "4c", 0, 0.3531, 0.25]], "relaxed_in": "r²SCAN", "before_relaxation": {"source": "a calculated one from the Alexandria database", "space_group": "Cmcm", "cell": {"a": 4.598, "b": 18.267, "c": 4.643}, "sites": [["Zr", "4c", 0, 0.1489, 0.25], ["Ag", "4c", 0, 0.5473, 0.25], ["Ag", "4c", 0, 0.7506, 0.25], ["Ag", "4c", 0, 0.9538, 0.25], ["In", "4c", 0, 0.3528, 0.25]]}}, "notes_on_the_results": {"notes": ["DFT reaches this structure both by itself and after a learned potential has taken the relaxation's first steps. No distortion of lower symmetry was looked for, except any that an order of spins or orbitals brings, so the crystal may be unstable against one.", "No lower state came from starting with parallel or opposed spins."]}, "run_times": {"relaxation_and_ground_state": ["The learned potential PET-MAD, first guess at the structure, which DFT may not use (10 atoms): 15 s on 4 vCPUs (AMD EPYC).", "r²SCAN single point, 9 runs (10 atoms): from 10 s (160 k-points, light settings) to 27 s (540 k-points) on 4 vCPUs (AMD EPYC), summing to 2.6 min.", "r²SCAN single point, 4 runs (20 atoms, spin-polarised, light settings): from 15 s (80 k-points) to 38 s (144 k-points) on 16 vCPUs (AMD EPYC), summing to 85 s.", "r²SCAN relaxation, 2 runs (10 atoms): 13 s (216 k-points, 3 steps) and 16 s (243 k-points, 8 steps) on 16 vCPUs (AMD EPYC).", "r²SCAN relaxation (10 atoms, 72 k-points, 4 steps): 14 s on 4 vCPUs (AMD EPYC).", "r²SCAN single point with band energies (10 atoms, 280 k-points, bands at 214 k-points): 17 s on 16 vCPUs (AMD EPYC).", "Together these used 47 vCPU-minutes."]}}